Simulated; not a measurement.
{"series": "on several surfaces: first SiH₂I₂ binds at X–H and loses I as HI; and in this step H₂O replaces the grafted group's I with OH, releasing HI", "what_changes": "the surface", "about": "These values are gathered from the members' own records, and the series may have further members that aren't given here. A pair of members is compared in the methods that have both. The methods disagree on it if two put it in opposite orders, each by more than any stated margin, and it's otherwise too close to tell if one is within that margin. Signs are counted likewise. A percentage is null where the mean size is within the margin. Agreement between methods doesn't show that they're right.", "quantities": [{"quantity": "the barrier from the lowest earlier minimum on the surface to the saddle, in eV", "methods_and_checks": [{"for": ["amorphous InGaZnO₄ with 6.9 OH per nm²"], "about": "Plane-wave PAW DFT on slabs in the DFT code, with no zero-point terms. A learned potential proposed the structures, r²SCAN+rVV10 converged them, and any other method is a single point on those. This sort of step missed our check against measurements. Against 4 measured apparent activation energies, of silanes with silica's OH and of water with Al–CH₃, with zero-point terms added, r²SCAN+rVV10 was off by 0.27 eV on average (31% of their mean size), and too low in 2. On the same structures the error was 0.26 eV (30%) in HSE06-D3(BJ), 0.28 eV (33%) in rev-vdW-DF2, 0.48 eV (56%) in RPBE. Of 5 differences over 0.3 eV between those cases, r²SCAN+rVV10 had the right sign in 3, and was off by 0.45 eV (55%) on average. One reference was measured in supercritical CO₂, and one is our slope through two measured rates. No barrier of a metal precursor, or on a nitride, was checked. As a rough test of energies, one molecule's ligand exchanges in r²SCAN+rVV10 released this share of a whole cycle's measured heat, which includes the film's condensation: 72% for Al₂O₃. RPBE has no dispersion term, so can put a state that dispersion binds, as it does a large adsorbed molecule, far too high. The methods' agreement is therefore also counted without it."}, {"for": ["amorphous SiO₂ with 4.1 OH per nm²", "α-cristobalite SiO₂(101) with 4.9 single silanols per nm²"], "about": "Plane-wave PAW DFT on slabs in the DFT code, with no zero-point terms. A learned potential proposed the structures, r²SCAN+rVV10 converged them, and any other method is a single point on those. This sort of step missed our check against measurements. Against 4 measured apparent activation energies, of silanes with silica's OH and of water with Al–CH₃, with zero-point terms added, r²SCAN+rVV10 was off by 0.27 eV on average (31% of their mean size), and too low in 2. On the same structures the error was 0.26 eV (30%) in HSE06-D3(BJ), 0.28 eV (33%) in rev-vdW-DF2, 0.48 eV (56%) in RPBE. Of 5 differences over 0.3 eV between those cases, r²SCAN+rVV10 had the right sign in 3, and was off by 0.45 eV (55%) on average. One reference was measured in supercritical CO₂, and one is our slope through two measured rates. No barrier of a metal precursor, or on a nitride, was checked. As a rough test of energies, one molecule's ligand exchanges in r²SCAN+rVV10 released this share of a whole cycle's measured heat, which includes the film's condensation: 72% for Al₂O₃. RPBE has no dispersion term, so can put a state that dispersion binds, as it does a large adsorbed molecule, far too high. The methods' agreement is therefore also counted without it. A value “on a cluster” is a hybrid's on the slab, corrected to the named method on a cluster that is cut from it, and so isn't independent of that hybrid's."}], "members": [{"member": "amorphous InGaZnO₄ with 6.9 OH per nm²", "note": "Its own record lists a doubt. Its barrier is out of a deeper well, in which a bond has already changed. It lies at whichever site of one amorphous patch its own search chose, so a difference from another member can be that of their sites.", "r²SCAN+rVV10": 1.02, "HSE06-D3(BJ)": 0.99, "rev-vdW-DF2": 0.94, "RPBE": 1.07, "ωB97M-V": 0.97}, {"member": "amorphous SiO₂ with 4.1 OH per nm²", "note": "It lies at whichever site of one amorphous patch its own search chose, so a difference from another member can be that of their sites.", "r²SCAN+rVV10": 0.62, "CCSD(T) on a cluster": 0.8, "HSE06-D3(BJ)": 0.68, "rev-vdW-DF2": 0.67, "RPBE": 0.7, "ωB97M-V": 0.71}, {"member": "α-cristobalite SiO₂(101) with 4.9 single silanols per nm²", "r²SCAN+rVV10": 0.56, "CCSD(T) on a cluster": 0.68, "HSE06-D3(BJ)": 0.6, "rev-vdW-DF2": 0.6, "RPBE": 0.77, "ωB97M-V": 0.61}], "agreement": {"margin": 0.03, "all methods but RPBE and CCSD(T) on a cluster": {"on_each_member's_sign": {"agree": 3, "disagree": 0}, "on_each_pair's_order": {"agree": 3, "disagree": 0}}, "all methods": {"on_each_member's_sign": {"agree": 3, "disagree": 0}, "on_each_pair's_order": {"agree": 2, "disagree": 1}}, "HSE06-D3(BJ) against r²SCAN+rVV10": {"on_each_member's_sign": {"agree": 3, "disagree": 0}, "on_each_pair's_order": {"agree": 3, "disagree": 0}, "mean_difference": 0.0233, "mean_absolute_difference_as_percent_of_the_mean_size": 5.9, "mean_absolute_difference_in_changes_between_members_as_percent_of_their_mean_size": 19.6}, "rev-vdW-DF2 against r²SCAN+rVV10": {"on_each_member's_sign": {"agree": 3, "disagree": 0}, "on_each_pair's_order": {"agree": 3, "disagree": 0}, "mean_difference": 0.00333, "mean_absolute_difference_as_percent_of_the_mean_size": 7.7, "mean_absolute_difference_in_changes_between_members_as_percent_of_their_mean_size": 28.3}, "ωB97M-V against r²SCAN+rVV10": {"on_each_member's_sign": {"agree": 3, "disagree": 0}, "on_each_pair's_order": {"agree": 3, "disagree": 0}, "mean_difference": 0.03, "mean_absolute_difference_as_percent_of_the_mean_size": 8.6, "mean_absolute_difference_in_changes_between_members_as_percent_of_their_mean_size": 30.4}, "RPBE against r²SCAN+rVV10": {"on_each_member's_sign": {"agree": 3, "disagree": 0}, "on_each_pair's_order": {"agree": 2, "disagree": 1}, "mean_difference": 0.113, "mean_absolute_difference_as_percent_of_the_mean_size": 15.5, "mean_absolute_difference_in_changes_between_members_as_percent_of_their_mean_size": 34.8}, "CCSD(T) on a cluster against r²SCAN+rVV10": {"on_each_member's_sign": {"agree": 2, "disagree": 0}, "on_each_pair's_order": {"agree": 1, "disagree": 0}, "mean_difference": 0.15, "mean_absolute_difference_as_percent_of_the_mean_size": 25.4, "mean_absolute_difference_in_changes_between_members_as_percent_of_their_mean_size": 100.0}}}, {"quantity": "the largest rise on the whole way from the reactants to the products, any desorption included, in eV", "methods_and_checks": [{"for": ["amorphous InGaZnO₄ with 6.9 OH per nm²"], "about": "Plane-wave PAW DFT on slabs in the DFT code, with no zero-point terms. A learned potential proposed the structures, r²SCAN+rVV10 converged them, and any other method is a single point on those. This sort of step missed our check against measurements. Against 4 measured apparent activation energies, of silanes with silica's OH and of water with Al–CH₃, with zero-point terms added, r²SCAN+rVV10 was off by 0.27 eV on average (31% of their mean size), and too low in 2. On the same structures the error was 0.26 eV (30%) in HSE06-D3(BJ), 0.28 eV (33%) in rev-vdW-DF2, 0.48 eV (56%) in RPBE. Of 5 differences over 0.3 eV between those cases, r²SCAN+rVV10 had the right sign in 3, and was off by 0.45 eV (55%) on average. One reference was measured in supercritical CO₂, and one is our slope through two measured rates. No barrier of a metal precursor, or on a nitride, was checked. As a rough test of energies, one molecule's ligand exchanges in r²SCAN+rVV10 released this share of a whole cycle's measured heat, which includes the film's condensation: 72% for Al₂O₃. RPBE has no dispersion term, so can put a state that dispersion binds, as it does a large adsorbed molecule, far too high. The methods' agreement is therefore also counted without it."}, {"for": ["amorphous SiO₂ with 4.1 OH per nm²", "α-cristobalite SiO₂(101) with 4.9 single silanols per nm²"], "about": "Plane-wave PAW DFT on slabs in the DFT code, with no zero-point terms. A learned potential proposed the structures, r²SCAN+rVV10 converged them, and any other method is a single point on those. This sort of step missed our check against measurements. Against 4 measured apparent activation energies, of silanes with silica's OH and of water with Al–CH₃, with zero-point terms added, r²SCAN+rVV10 was off by 0.27 eV on average (31% of their mean size), and too low in 2. On the same structures the error was 0.26 eV (30%) in HSE06-D3(BJ), 0.28 eV (33%) in rev-vdW-DF2, 0.48 eV (56%) in RPBE. Of 5 differences over 0.3 eV between those cases, r²SCAN+rVV10 had the right sign in 3, and was off by 0.45 eV (55%) on average. One reference was measured in supercritical CO₂, and one is our slope through two measured rates. No barrier of a metal precursor, or on a nitride, was checked. As a rough test of energies, one molecule's ligand exchanges in r²SCAN+rVV10 released this share of a whole cycle's measured heat, which includes the film's condensation: 72% for Al₂O₃. RPBE has no dispersion term, so can put a state that dispersion binds, as it does a large adsorbed molecule, far too high. The methods' agreement is therefore also counted without it. A value “on a cluster” is a hybrid's on the slab, corrected to the named method on a cluster that is cut from it, and so isn't independent of that hybrid's."}], "members": [{"member": "amorphous InGaZnO₄ with 6.9 OH per nm²", "note": "Its own record lists a doubt. Its barrier is out of a deeper well, in which a bond has already changed. It lies at whichever site of one amorphous patch its own search chose, so a difference from another member can be that of their sites.", "r²SCAN+rVV10": 1.52, "HSE06-D3(BJ)": 1.55, "rev-vdW-DF2": 1.37, "RPBE": 1.07, "ωB97M-V": 1.4}, {"member": "amorphous SiO₂ with 4.1 OH per nm²", "note": "It lies at whichever site of one amorphous patch its own search chose, so a difference from another member can be that of their sites.", "r²SCAN+rVV10": 0.62, "CCSD(T) on a cluster": 0.8, "HSE06-D3(BJ)": 0.68, "rev-vdW-DF2": 0.67, "RPBE": 0.7, "ωB97M-V": 0.71}, {"member": "α-cristobalite SiO₂(101) with 4.9 single silanols per nm²", "r²SCAN+rVV10": 0.56, "CCSD(T) on a cluster": 0.68, "HSE06-D3(BJ)": 0.6, "rev-vdW-DF2": 0.6, "RPBE": 0.77, "ωB97M-V": 0.61}], "agreement": {"margin": 0.03, "all methods but RPBE and CCSD(T) on a cluster": {"on_each_member's_sign": {"agree": 3, "disagree": 0}, "on_each_pair's_order": {"agree": 3, "disagree": 0}}, "all methods": {"on_each_member's_sign": {"agree": 3, "disagree": 0}, "on_each_pair's_order": {"agree": 2, "disagree": 1}}, "HSE06-D3(BJ) against r²SCAN+rVV10": {"on_each_member's_sign": {"agree": 3, "disagree": 0}, "on_each_pair's_order": {"agree": 3, "disagree": 0}, "mean_difference": 0.0433, "mean_absolute_difference_as_percent_of_the_mean_size": 4.8, "mean_absolute_difference_in_changes_between_members_as_percent_of_their_mean_size": 3.1}, "rev-vdW-DF2 against r²SCAN+rVV10": {"on_each_member's_sign": {"agree": 3, "disagree": 0}, "on_each_pair's_order": {"agree": 3, "disagree": 0}, "mean_difference": -0.02, "mean_absolute_difference_as_percent_of_the_mean_size": 8.9, "mean_absolute_difference_in_changes_between_members_as_percent_of_their_mean_size": 20.8}, "ωB97M-V against r²SCAN+rVV10": {"on_each_member's_sign": {"agree": 3, "disagree": 0}, "on_each_pair's_order": {"agree": 3, "disagree": 0}, "mean_difference": 0.00667, "mean_absolute_difference_as_percent_of_the_mean_size": 9.6, "mean_absolute_difference_in_changes_between_members_as_percent_of_their_mean_size": 21.9}, "RPBE against r²SCAN+rVV10": {"on_each_member's_sign": {"agree": 3, "disagree": 0}, "on_each_pair's_order": {"agree": 2, "disagree": 1}, "mean_difference": -0.0533, "mean_absolute_difference_as_percent_of_the_mean_size": 27.4, "mean_absolute_difference_in_changes_between_members_as_percent_of_their_mean_size": 68.7}, "CCSD(T) on a cluster against r²SCAN+rVV10": {"on_each_member's_sign": {"agree": 2, "disagree": 0}, "on_each_pair's_order": {"agree": 1, "disagree": 0}, "mean_difference": 0.15, "mean_absolute_difference_as_percent_of_the_mean_size": 25.4, "mean_absolute_difference_in_changes_between_members_as_percent_of_their_mean_size": 100.0}}}, {"quantity": "the saddle's energy from the gas, in eV", "methods_and_checks": [{"for": ["amorphous InGaZnO₄ with 6.9 OH per nm²"], "about": "Plane-wave PAW DFT on slabs in the DFT code, with no zero-point terms. A learned potential proposed the structures, r²SCAN+rVV10 converged them, and any other method is a single point on those. This sort of step missed our check against measurements. Against 4 measured apparent activation energies, of silanes with silica's OH and of water with Al–CH₃, with zero-point terms added, r²SCAN+rVV10 was off by 0.27 eV on average (31% of their mean size), and too low in 2. On the same structures the error was 0.26 eV (30%) in HSE06-D3(BJ), 0.28 eV (33%) in rev-vdW-DF2, 0.48 eV (56%) in RPBE. Of 5 differences over 0.3 eV between those cases, r²SCAN+rVV10 had the right sign in 3, and was off by 0.45 eV (55%) on average. One reference was measured in supercritical CO₂, and one is our slope through two measured rates. No barrier of a metal precursor, or on a nitride, was checked. As a rough test of energies, one molecule's ligand exchanges in r²SCAN+rVV10 released this share of a whole cycle's measured heat, which includes the film's condensation: 72% for Al₂O₃. RPBE has no dispersion term, so can put a state that dispersion binds, as it does a large adsorbed molecule, far too high. The methods' agreement is therefore also counted without it."}, {"for": ["amorphous SiO₂ with 4.1 OH per nm²", "α-cristobalite SiO₂(101) with 4.9 single silanols per nm²"], "about": "Plane-wave PAW DFT on slabs in the DFT code, with no zero-point terms. A learned potential proposed the structures, r²SCAN+rVV10 converged them, and any other method is a single point on those. This sort of step missed our check against measurements. Against 4 measured apparent activation energies, of silanes with silica's OH and of water with Al–CH₃, with zero-point terms added, r²SCAN+rVV10 was off by 0.27 eV on average (31% of their mean size), and too low in 2. On the same structures the error was 0.26 eV (30%) in HSE06-D3(BJ), 0.28 eV (33%) in rev-vdW-DF2, 0.48 eV (56%) in RPBE. Of 5 differences over 0.3 eV between those cases, r²SCAN+rVV10 had the right sign in 3, and was off by 0.45 eV (55%) on average. One reference was measured in supercritical CO₂, and one is our slope through two measured rates. No barrier of a metal precursor, or on a nitride, was checked. As a rough test of energies, one molecule's ligand exchanges in r²SCAN+rVV10 released this share of a whole cycle's measured heat, which includes the film's condensation: 72% for Al₂O₃. RPBE has no dispersion term, so can put a state that dispersion binds, as it does a large adsorbed molecule, far too high. The methods' agreement is therefore also counted without it. A value “on a cluster” is a hybrid's on the slab, corrected to the named method on a cluster that is cut from it, and so isn't independent of that hybrid's."}], "members": [{"member": "amorphous InGaZnO₄ with 6.9 OH per nm²", "note": "Its value was withheld."}, {"member": "amorphous SiO₂ with 4.1 OH per nm²", "note": "It lies at whichever site of one amorphous patch its own search chose, so a difference from another member can be that of their sites.", "r²SCAN+rVV10": 0.06, "CCSD(T) on a cluster": 0.3, "HSE06-D3(BJ)": 0.19, "rev-vdW-DF2": 0.16, "RPBE": 0.47, "ωB97M-V": 0.22}, {"member": "α-cristobalite SiO₂(101) with 4.9 single silanols per nm²", "r²SCAN+rVV10": -0.19, "CCSD(T) on a cluster": 0.02, "HSE06-D3(BJ)": -0.12, "rev-vdW-DF2": -0.09, "RPBE": 0.4, "ωB97M-V": -0.06}], "agreement": {"margin": 0.03, "all methods but CCSD(T) on a cluster and RPBE": {"on_each_member's_sign": {"agree": 2, "disagree": 0}, "on_each_pair's_order": {"agree": 1, "disagree": 0}}, "all methods": {"on_each_member's_sign": {"agree": 1, "disagree": 1}, "on_each_pair's_order": {"agree": 1, "disagree": 0}}, "HSE06-D3(BJ) against r²SCAN+rVV10": {"on_each_member's_sign": {"agree": 2, "disagree": 0}, "on_each_pair's_order": {"agree": 1, "disagree": 0}, "mean_difference": 0.1, "mean_absolute_difference_as_percent_of_the_mean_size": 80.0, "mean_absolute_difference_in_changes_between_members_as_percent_of_their_mean_size": 24.0}, "rev-vdW-DF2 against r²SCAN+rVV10": {"on_each_member's_sign": {"agree": 2, "disagree": 0}, "on_each_pair's_order": {"agree": 1, "disagree": 0}, "mean_difference": 0.1, "mean_absolute_difference_as_percent_of_the_mean_size": 80.0, "mean_absolute_difference_in_changes_between_members_as_percent_of_their_mean_size": 0.0}, "ωB97M-V against r²SCAN+rVV10": {"on_each_member's_sign": {"agree": 2, "disagree": 0}, "on_each_pair's_order": {"agree": 1, "disagree": 0}, "mean_difference": 0.145, "mean_absolute_difference_as_percent_of_the_mean_size": 116.0, "mean_absolute_difference_in_changes_between_members_as_percent_of_their_mean_size": 12.0}, "CCSD(T) on a cluster against r²SCAN+rVV10": {"on_each_member's_sign": {"agree": 1, "disagree": 0, "too_close_to_tell": 1}, "on_each_pair's_order": {"agree": 1, "disagree": 0}, "mean_difference": 0.225, "mean_absolute_difference_as_percent_of_the_mean_size": 180.0, "mean_absolute_difference_in_changes_between_members_as_percent_of_their_mean_size": 12.0}, "RPBE against r²SCAN+rVV10": {"on_each_member's_sign": {"agree": 1, "disagree": 1}, "on_each_pair's_order": {"agree": 1, "disagree": 0}, "mean_difference": 0.5, "mean_absolute_difference_as_percent_of_the_mean_size": 400.0, "mean_absolute_difference_in_changes_between_members_as_percent_of_their_mean_size": 72.0}}}, {"quantity": "the adsorption energy, in eV", "methods_and_checks": [{"for": ["amorphous InGaZnO₄ with 6.9 OH per nm²"], "about": "Plane-wave PAW DFT on slabs in the DFT code, with no zero-point terms. A learned potential proposed the structures, r²SCAN+rVV10 converged them, and any other method is a single point on those. This sort of step missed our check against measurements. Against 4 measured apparent activation energies, of silanes with silica's OH and of water with Al–CH₃, with zero-point terms added, r²SCAN+rVV10 was off by 0.27 eV on average (31% of their mean size), and too low in 2. On the same structures the error was 0.26 eV (30%) in HSE06-D3(BJ), 0.28 eV (33%) in rev-vdW-DF2, 0.48 eV (56%) in RPBE. Of 5 differences over 0.3 eV between those cases, r²SCAN+rVV10 had the right sign in 3, and was off by 0.45 eV (55%) on average. One reference was measured in supercritical CO₂, and one is our slope through two measured rates. No barrier of a metal precursor, or on a nitride, was checked. As a rough test of energies, one molecule's ligand exchanges in r²SCAN+rVV10 released this share of a whole cycle's measured heat, which includes the film's condensation: 72% for Al₂O₃. RPBE has no dispersion term, so can put a state that dispersion binds, as it does a large adsorbed molecule, far too high. The methods' agreement is therefore also counted without it."}, {"for": ["amorphous SiO₂ with 4.1 OH per nm²", "α-cristobalite SiO₂(101) with 4.9 single silanols per nm²"], "about": "Plane-wave PAW DFT on slabs in the DFT code, with no zero-point terms. A learned potential proposed the structures, r²SCAN+rVV10 converged them, and any other method is a single point on those. This sort of step missed our check against measurements. Against 4 measured apparent activation energies, of silanes with silica's OH and of water with Al–CH₃, with zero-point terms added, r²SCAN+rVV10 was off by 0.27 eV on average (31% of their mean size), and too low in 2. On the same structures the error was 0.26 eV (30%) in HSE06-D3(BJ), 0.28 eV (33%) in rev-vdW-DF2, 0.48 eV (56%) in RPBE. Of 5 differences over 0.3 eV between those cases, r²SCAN+rVV10 had the right sign in 3, and was off by 0.45 eV (55%) on average. One reference was measured in supercritical CO₂, and one is our slope through two measured rates. No barrier of a metal precursor, or on a nitride, was checked. As a rough test of energies, one molecule's ligand exchanges in r²SCAN+rVV10 released this share of a whole cycle's measured heat, which includes the film's condensation: 72% for Al₂O₃. RPBE has no dispersion term, so can put a state that dispersion binds, as it does a large adsorbed molecule, far too high. The methods' agreement is therefore also counted without it. A value “on a cluster” is a hybrid's on the slab, corrected to the named method on a cluster that is cut from it, and so isn't independent of that hybrid's."}], "members": [{"member": "amorphous InGaZnO₄ with 6.9 OH per nm²", "note": "Its own record lists a doubt. Its barrier is out of a deeper well, in which a bond has already changed. It lies at whichever site of one amorphous patch its own search chose, so a difference from another member can be that of their sites.", "r²SCAN+rVV10": -1.04, "HSE06-D3(BJ)": -0.91, "rev-vdW-DF2": -0.94, "RPBE": -0.68, "ωB97M-V": -0.92}, {"member": "amorphous SiO₂ with 4.1 OH per nm²", "note": "It lies at whichever site of one amorphous patch its own search chose, so a difference from another member can be that of their sites.", "r²SCAN+rVV10": -0.55, "CCSD(T) on a cluster": -0.5, "HSE06-D3(BJ)": -0.49, "rev-vdW-DF2": -0.51, "RPBE": -0.23, "ωB97M-V": -0.49}, {"member": "α-cristobalite SiO₂(101) with 4.9 single silanols per nm²", "r²SCAN+rVV10": -0.74, "CCSD(T) on a cluster": -0.65, "HSE06-D3(BJ)": -0.72, "rev-vdW-DF2": -0.69, "RPBE": -0.37, "ωB97M-V": -0.68}], "agreement": {"margin": 0.03, "all methods but RPBE and CCSD(T) on a cluster": {"on_each_member's_sign": {"agree": 3, "disagree": 0}, "on_each_pair's_order": {"agree": 3, "disagree": 0}}, "all methods": {"on_each_member's_sign": {"agree": 3, "disagree": 0}, "on_each_pair's_order": {"agree": 3, "disagree": 0}}, "HSE06-D3(BJ) against r²SCAN+rVV10": {"on_each_member's_sign": {"agree": 3, "disagree": 0}, "on_each_pair's_order": {"agree": 3, "disagree": 0}, "mean_difference": 0.07, "mean_absolute_difference_as_percent_of_the_mean_size": 9.0, "mean_absolute_difference_in_changes_between_members_as_percent_of_their_mean_size": 22.4}, "rev-vdW-DF2 against r²SCAN+rVV10": {"on_each_member's_sign": {"agree": 3, "disagree": 0}, "on_each_pair's_order": {"agree": 3, "disagree": 0}, "mean_difference": 0.0633, "mean_absolute_difference_as_percent_of_the_mean_size": 8.2, "mean_absolute_difference_in_changes_between_members_as_percent_of_their_mean_size": 12.2}, "ωB97M-V against r²SCAN+rVV10": {"on_each_member's_sign": {"agree": 3, "disagree": 0}, "on_each_pair's_order": {"agree": 3, "disagree": 0}, "mean_difference": 0.08, "mean_absolute_difference_as_percent_of_the_mean_size": 10.3, "mean_absolute_difference_in_changes_between_members_as_percent_of_their_mean_size": 12.2}, "RPBE against r²SCAN+rVV10": {"on_each_member's_sign": {"agree": 3, "disagree": 0}, "on_each_pair's_order": {"agree": 3, "disagree": 0}, "mean_difference": 0.35, "mean_absolute_difference_as_percent_of_the_mean_size": 45.1, "mean_absolute_difference_in_changes_between_members_as_percent_of_their_mean_size": 10.2}, "CCSD(T) on a cluster against r²SCAN+rVV10": {"on_each_member's_sign": {"agree": 2, "disagree": 0}, "on_each_pair's_order": {"agree": 1, "disagree": 0}, "mean_difference": 0.07, "mean_absolute_difference_as_percent_of_the_mean_size": 10.9, "mean_absolute_difference_in_changes_between_members_as_percent_of_their_mean_size": 21.1}}}, {"quantity": "the reaction energy, in eV", "methods_and_checks": [{"for": ["amorphous InGaZnO₄ with 6.9 OH per nm²"], "about": "Plane-wave PAW DFT on slabs in the DFT code, with no zero-point terms. A learned potential proposed the structures, r²SCAN+rVV10 converged them, and any other method is a single point on those. This sort of step missed our check against measurements. Against 4 measured apparent activation energies, of silanes with silica's OH and of water with Al–CH₃, with zero-point terms added, r²SCAN+rVV10 was off by 0.27 eV on average (31% of their mean size), and too low in 2. On the same structures the error was 0.26 eV (30%) in HSE06-D3(BJ), 0.28 eV (33%) in rev-vdW-DF2, 0.48 eV (56%) in RPBE. Of 5 differences over 0.3 eV between those cases, r²SCAN+rVV10 had the right sign in 3, and was off by 0.45 eV (55%) on average. One reference was measured in supercritical CO₂, and one is our slope through two measured rates. No barrier of a metal precursor, or on a nitride, was checked. As a rough test of energies, one molecule's ligand exchanges in r²SCAN+rVV10 released this share of a whole cycle's measured heat, which includes the film's condensation: 72% for Al₂O₃. RPBE has no dispersion term, so can put a state that dispersion binds, as it does a large adsorbed molecule, far too high. The methods' agreement is therefore also counted without it."}, {"for": ["amorphous SiO₂ with 4.1 OH per nm²", "α-cristobalite SiO₂(101) with 4.9 single silanols per nm²"], "about": "Plane-wave PAW DFT on slabs in the DFT code, with no zero-point terms. A learned potential proposed the structures, r²SCAN+rVV10 converged them, and any other method is a single point on those. This sort of step missed our check against measurements. Against 4 measured apparent activation energies, of silanes with silica's OH and of water with Al–CH₃, with zero-point terms added, r²SCAN+rVV10 was off by 0.27 eV on average (31% of their mean size), and too low in 2. On the same structures the error was 0.26 eV (30%) in HSE06-D3(BJ), 0.28 eV (33%) in rev-vdW-DF2, 0.48 eV (56%) in RPBE. Of 5 differences over 0.3 eV between those cases, r²SCAN+rVV10 had the right sign in 3, and was off by 0.45 eV (55%) on average. One reference was measured in supercritical CO₂, and one is our slope through two measured rates. No barrier of a metal precursor, or on a nitride, was checked. As a rough test of energies, one molecule's ligand exchanges in r²SCAN+rVV10 released this share of a whole cycle's measured heat, which includes the film's condensation: 72% for Al₂O₃. RPBE has no dispersion term, so can put a state that dispersion binds, as it does a large adsorbed molecule, far too high. The methods' agreement is therefore also counted without it. A value “on a cluster” is a hybrid's on the slab, corrected to the named method on a cluster that is cut from it, and so isn't independent of that hybrid's."}], "members": [{"member": "amorphous InGaZnO₄ with 6.9 OH per nm²", "note": "Its own record lists a doubt. Its barrier is out of a deeper well, in which a bond has already changed. It lies at whichever site of one amorphous patch its own search chose, so a difference from another member can be that of their sites.", "r²SCAN+rVV10": -0.38, "HSE06-D3(BJ)": -0.23, "rev-vdW-DF2": -0.45, "RPBE": -0.61, "ωB97M-V": -0.34}, {"member": "amorphous SiO₂ with 4.1 OH per nm²", "note": "It lies at whichever site of one amorphous patch its own search chose, so a difference from another member can be that of their sites.", "r²SCAN+rVV10": -0.3, "CCSD(T) on a cluster": -0.29, "HSE06-D3(BJ)": -0.08, "rev-vdW-DF2": -0.28, "RPBE": -0.34, "ωB97M-V": -0.26}, {"member": "α-cristobalite SiO₂(101) with 4.9 single silanols per nm²", "r²SCAN+rVV10": -0.46, "CCSD(T) on a cluster": -0.48, "HSE06-D3(BJ)": -0.31, "rev-vdW-DF2": -0.45, "RPBE": -0.34, "ωB97M-V": -0.45}], "agreement": {"margin": 0.03, "all methods but RPBE and CCSD(T) on a cluster": {"on_each_member's_sign": {"agree": 3, "disagree": 0}, "on_each_pair's_order": {"agree": 2, "disagree": 0, "too_close_to_tell": 1}}, "all methods": {"on_each_member's_sign": {"agree": 3, "disagree": 0}, "on_each_pair's_order": {"agree": 1, "disagree": 1, "too_close_to_tell": 1}}, "HSE06-D3(BJ) against r²SCAN+rVV10": {"on_each_member's_sign": {"agree": 3, "disagree": 0}, "on_each_pair's_order": {"agree": 3, "disagree": 0}, "mean_difference": 0.173, "mean_absolute_difference_as_percent_of_the_mean_size": 45.6, "mean_absolute_difference_in_changes_between_members_as_percent_of_their_mean_size": 43.7}, "rev-vdW-DF2 against r²SCAN+rVV10": {"on_each_member's_sign": {"agree": 3, "disagree": 0}, "on_each_pair's_order": {"agree": 2, "disagree": 0, "too_close_to_tell": 1}, "mean_difference": -0.0133, "mean_absolute_difference_as_percent_of_the_mean_size": 8.8, "mean_absolute_difference_in_changes_between_members_as_percent_of_their_mean_size": 56.2}, "ωB97M-V against r²SCAN+rVV10": {"on_each_member's_sign": {"agree": 3, "disagree": 0}, "on_each_pair's_order": {"agree": 3, "disagree": 0}, "mean_difference": 0.03, "mean_absolute_difference_as_percent_of_the_mean_size": 7.9, "mean_absolute_difference_in_changes_between_members_as_percent_of_their_mean_size": 18.7}, "RPBE against r²SCAN+rVV10": {"on_each_member's_sign": {"agree": 3, "disagree": 0}, "on_each_pair's_order": {"agree": 1, "disagree": 1, "too_close_to_tell": 1}, "mean_difference": -0.05, "mean_absolute_difference_as_percent_of_the_mean_size": 34.2, "mean_absolute_difference_in_changes_between_members_as_percent_of_their_mean_size": 218.7}, "CCSD(T) on a cluster against r²SCAN+rVV10": {"on_each_member's_sign": {"agree": 2, "disagree": 0}, "on_each_pair's_order": {"agree": 1, "disagree": 0}, "mean_difference": -0.005, "mean_absolute_difference_as_percent_of_the_mean_size": 3.9, "mean_absolute_difference_in_changes_between_members_as_percent_of_their_mean_size": 18.7}}}]}